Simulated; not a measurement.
{"formula": "Co2SiO4", "space_group": "Imma", "property": "band gap and magnetic moments under pressure", "method": {"name": "r²SCAN+U (U = 2.3 eV on Co), from cells of slightly less and more volume with the shape and atoms relaxed, at 0 K", "program": "dft", "known_error": "In our tests of r²SCAN on nine mostly stiff crystals without moments, the gap's dE/d ln V was on average 1.0 eV from the measured one and its dE/dP 7 meV per GPa, though a soft crystal's error per GPa can be many times that, and those tests say nothing of a magnet's slopes."}, "notes": ["The remaining notes are on the crystal's structure and ground state.", "The measured crystal that matches it was made under high pressure, and may be only metastable at normal pressure.", "A real form can lie above another if it is made at high pressure or temperature. DFT can also misrank two forms, as r²SCAN puts rutile above anatase, and hcp Co above bcc.", "In our tests on oxides, the gap in r²SCAN with a U missed measured ones by 0.5 eV on average, and was about as often too wide as too narrow.", "r²SCAN+U can choose the wrong magnetic order, or give one to a crystal that really has none."], "caution": "The crystal's structure or ground state is in some doubt; see the notes after the results.", "values": {"gap_slope_with_pressure_meV_per_GPa": -11.4, "gap_slope_with_log_volume_eV": 2.17, "least_direct_gap_slope_with_log_volume_eV": 2.23, "log_moment_slope_with_log_volume": 0.05, "hydrostatic_bulk_modulus_GPa": 190}, "measured": ["Measured on Co2SiO4 (γ, spinel, Fd-3m): bulk modulus 203 GPa (isothermal, K' fitted simultaneously, hydrostatic compression X-ray diffraction).", "Measured on Co2SiO4 (γ, spinel, Fd-3m): bulk modulus 206 GPa (powder, isothermal, assumed K' = 4.0, hydrostatic X-ray compression).", "Measured on Co2SiO4 (spinel, Fd-3m): bulk modulus 210 GPa (powder, static compression XRD)."], "structure": {"cell": {"a": 5.762, "b": 11.542, "c": 8.33}, "sites": [["Co", "4a", 0, 0, 0], ["Co", "4e", 0, 0.25, 0.0274], ["Co", "8g", 0.25, 0.624, 0.25], ["Si", "8h", 0, 0.1214, 0.3837], ["O", "4e", 0, 0.25, 0.2854], ["O", "4e", 0, 0.25, 0.7813], ["O", "8h", 0, 0.014, 0.2562], ["O", "16j", 0.2353, 0.1229, 0.4934]], "relaxed_in": "r²SCAN+U (U = 2.3 eV on Co)", "starting_structure": "a measured one from the Crystallography Open Database"}, "ground_state": {"method": "r²SCAN+U", "program": "dft", "energy_above_hull_meV_per_atom": 23, "band_gap_eV": 2.73, "magnetic_order": "antiferromagnetic"}, "notes_on_the_results": {"notes": ["With 2% less and more volume (steps of 0.02 in ln V), and the shape and atoms relaxed, in the same magnetic order, the pressure changes by +3.98 and −3.62 GPa, which is a bulk modulus of 190 GPa. Each 1% of volume changes a by 0.29%, b by 0.29% and c by 0.42%.", "The r²SCAN+U gap changes by −46 meV when squeezed and by +41 meV when stretched, so dE/d ln V is 2.17 eV and dE/dP is −11.4 meV per GPa.", "The least direct gap changes by −46 meV when squeezed and by +43 meV when stretched, so its dE/d ln V is 2.23 eV and its dE/dP is −11.7 meV per GPa.", "The integral of the spin density's size, which is 0.84 μB per atom, changes by −0.09% when squeezed and by +0.09% when stretched, so d ln m/d ln V is 0.05.", "The remaining notes are on the crystal's structure and ground state.", "The crystal lies 23 meV per atom above another structure of this formula, one from the Materials Project in space group Pnma."]}, "run_times": {"this_property": ["r²SCAN+U relaxation in a fixed cell, 9 runs (56 atoms, 80 k-points, spin-polarised): from 2.8 min (2 steps) to 7.8 min (5 steps) on 16 vCPUs (AMD EPYC), summing to 53 min.", "r²SCAN+U single point with band energies, 3 runs (56 atoms, 80 k-points, spin-polarised): from 2.6 min (bands at 50 k-points) to 3.4 min (bands at 51 k-points) on 16 vCPUs (AMD EPYC), summing to 8.8 min.", "Together these used 17 vCPU-hours."]}}